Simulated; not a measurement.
{"formula": "VRu2Ir", "space_group": "P1", "property": "orbital make-up of the electronic states", "method": {"name": "r²SCAN, with Löwdin's projections of the states", "program": "our DFT code", "known_error": "In our tests on 61 crystals, our DFT code and VASP agreed within 0.05 eV on a centre and 1 point on a share nine times in ten, but another choice of orbitals often changes a share by 10 to 60% of itself, and typically moves a centre by 0.1 eV, or by 0.3 for an early metal's d and 0.7 for a metal's p."}, "notes": ["Our DFT code projects the states on free atoms' orbitals, made orthogonal by Löwdin's method, and our own script averages over energy, so counts and shares are approximate.", "A shell's centre is the mean energy of the middle 80% of its filled states, over all its element's atoms, and its marks are the means around their 10% and 90% points. Its count includes its share of the bonds, so a formally empty shell has one too.", "Energies are from the Fermi level, and states are counted down to −12 eV, or −17 for V 3d. A shell may have gaps between its marks, so its centre is a mean and needn't be a level. Weight in a distant band can pull a mark far out, and the centre too.", "Densities of states are of both spins, and are converged to about 5%, except beside narrow peaks and in dips. Those at the Fermi level are averaged over about 0.1 eV, so beside a steep edge they take in its tail.", "The rest of the states lies in shells that aren't named, such as most elements' outer s, or in no orbital, as between the atoms. Most metals' empty p shells aren't projected on, so their neighbours' counts and shares take in part of that weight.", "These states are calculated without spin–orbit coupling, which would split Ir 5d."], "values": {"filled_shells": {"V 3d": {"electrons_per_atom": 3.8, "centre_eV": -2.22, "lower_mark_eV": -5.2, "upper_mark_eV": -0.4}, "Ru 4d": {"electrons_per_atom": 7.2, "centre_eV": -3.01, "lower_mark_eV": -5.6, "upper_mark_eV": -0.8}, "Ir 5d": {"electrons_per_atom": 7.8, "centre_eV": -3.89, "lower_mark_eV": -6.0, "upper_mark_eV": -1.3}}, "states_at_the_fermi_level_per_eV_per_atom": 0.66, "mean_states_per_eV_per_atom_in_ranges_from_the_fermi_level": {"−1.5 to 0 eV": 1.04, "−0.3 to 0 eV": 0.78, "0 to 0.3 eV": 0.73, "0 to 1.5 eV": 0.94}, "shares_at_the_fermi_level_percent": {"Ru 4d": 43, "V 3d": 32, "Ir 5d": 13, "the rest": 12}, "states_at_the_fermi_level_per_eV_per_atom_of_its_element": {"V 3d": 0.84, "Ru 4d": 0.57, "Ir 5d": 0.34}}, "structure": {"cell": {"a": 5.068, "b": 5.083, "c": 5.385, "alpha": 106, "beta": 105.36, "gamma": 115.17}, "sites": [["V", "1a", 0, 0, 0], ["V", "1a", 0.4426, 0.9154, 0.3565], ["Ru", "1a", 0.0077, 0.9926, 0.4957], ["Ru", "1a", 0.4317, 0.922, 0.8523], ["Ru", "1a", 0.5052, 0.49, 0.4951], ["Ru", "1a", 0.9278, 0.4142, 0.3383], ["Ir", "1a", 0.5104, 0.5002, 0.0086], ["Ir", "1a", 0.9324, 0.4233, 0.8493]], "relaxed_in": "r²SCAN", "starting_structure": "a calculated one from the Open Quantum Materials Database"}, "ground_state": {"method": "r²SCAN", "program": "our DFT code", "energy_above_hull_meV_per_atom": 6, "magnetic_order": "none"}, "notes_on_the_results": {"notes": ["Within 1.5 eV of the Fermi level the density of states, per eV and atom and averaged over about 0.1 eV, is highest (1.45) at the upper end of that range. Within 1.5 eV of the Fermi level it is lowest (0.65) at +0.35 eV."]}, "run_times": {"this_property": ["Our DFT code, r²SCAN single point with density of states (8 atoms, 648 k-points, 3,584-point k-mesh for the density of states): 2.5 min on 16 vCPUs (AMD EPYC)."]}}